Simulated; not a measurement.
{"formula": "KCdBe2F8", "space_group": "C2/m", "property": "magnetic ground state among collinear orders", "method": {"name": "r²SCAN", "program": "dft", "known_error": "On insulators without a U in our tests, it told rightly whether a magnet has a net moment or is an antiferromagnet in 124 of 135, missed measured ordered moments by 0.4 μB on average, and gave an order to 9 of 22 that really have none. Its competing phases and elements may have used any of our builds. Put on one zero, their energies agreed within 0.13 meV per atom in nine of ten, but about one magnetic run in fifty ended in another state."}, "notes": ["The moments are spins alone, and a site's is that within a sphere whose radius is about 0.4 of its atom's shortest bond.", "A label such as F1 counts that element's sites, in the structure's order.", "Where the moments lie on non-metals, the gap in r²SCAN can be far narrower than a hybrid functional's."], "caution": "Some of these results are doubtful; see the notes after them.", "structure": {"cell": {"a": 8.558, "b": 5.763, "c": 7.616, "beta": 127.55}, "sites": [["K", "2a", 0, 0, 0], ["Cd", "2c", 0, 0, 0.5], ["Be", "4i", 0.4604, 0, 0.6955], ["F", "4i", 0.2549, 0, 0.4714], ["F", "4i", 0.3838, 0, 0.8447], ["F", "8j", 0.0807, 0.2811, 0.7452]], "relaxed_in": "r²SCAN", "starting_structure": "a calculated one from the Alexandria database"}, "values": {"magnetic_order": "ferromagnetic", "kind_of_order_is_decided_in_this_method": false, "net_moment_μB_per_formula_unit": 1.0, "magnetisation_T": 0.078, "site_moments_μB": {"F1": 0.06, "F2": 0.4}, "list_of_orders": [{"order": "spins opposed in none of the F2–F2 pairs at 5.07 Å, 1/3 at 5.15 Å and all at 5.36 Å", "energy_meV_per_magnetic_atom": -0.1}, {"order": "spins opposed in half of the F2–F2 pairs at 5.07 Å, half at 5.15 Å and all at 5.36 Å", "energy_meV_per_magnetic_atom": -0.1}, {"order": "spins opposed in all of the F2–F2 pairs at 5.07 Å, 2/3 at 5.15 Å and all at 5.36 Å", "energy_meV_per_magnetic_atom": 0.0}, {"order": "parallel spins", "energy_meV_per_magnetic_atom": 0}]}, "ground_state": {"method": "r²SCAN", "program": "dft", "energy_above_hull_meV_per_atom": 50}, "notes_on_the_results": {"notes": ["By their coarse meshes of k-points, the list's energies can be several meV off.", "The lowest orders that were compared lie within 1 meV per magnetic atom of each other, so in this method the crystal would order only below about 10 K, if at all, unless other pairs of spins couple more strongly.", "The crystal's relaxation moved far from the starting structure.", "The magnetic order is undecided, since the lowest states are too close to rank with confidence. One of them has opposed spins and no net moment, and the values are for another.", "No state is clearly lower than this one, of those found from 18 collinear starts. The list's distances and energies, per magnetic atom, are from rougher runs with fewer k-points, on the structure relaxed from parallel spins. With the full k-points, and relaxed only where that promised a gain, the best other state lies 0.1 meV per magnetic atom lower. That is so slight that parallel spins are shown by convention. The gap depends on the order: in r²SCAN and on the same k-points, another state, with opposed spins and no net moment, has a gap that is 0.06 eV wider. The list leaves out further states, from +0.1 up. The atoms that count as magnetic here are 1/4 of the F."]}}